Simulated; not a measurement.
{"material": "amorphous Al₆₂Si₂₁B₁₇ oxynitride with 47% N", "family": "silicate glasses and oxynitrides", "design": {"base": "Al", "second": "Si", "second_percent": 21, "third": "B", "third_percent": 17, "fourth": null, "fourth_percent": 0, "nitrogen": 47}, "nominal_atomic_percent": {"Al": 26.96, "B": 7.39, "N": 26.56, "O": 29.95, "Si": 9.13}, "method": "One cell of this glass, which learned potentials quenched from the melt and DFT then relaxed. One cell's values scatter about the glass's. Springs kept the hot anions from pairing. So fast a quench leaves more disorder than a real glass has, and the composition may really crystallise or unmix. VASP then calculated the cells in r²SCAN+rVV10 at one k-point, without spin. A learned potential proposes how the ions follow a strain or a field, and directions in which it slides are pinned. That can leave one cell's modulus a fifth too high. The moduli are Voigt's averages, an upper bound. Neighbours are counted within 1.32 times the cation's usual distance to its three nearest anions, and their means are over the cations. The mean bond length averages each kind of bond's median. The formation energy is from the elements' crystals and molecules, with no correction. The electrons' responses are plain r²SCAN's. The spectrum is of independent electrons on a finer mesh, with the empty bands raised by HSE06's shift. Tauc's line is fitted where α is 30,000 to 200,000 per cm, and no gap is given where it ends well below the cells' lowest transitions. The index is at 633 nm, from ε∞ in a finite field, with that spectrum's dispersion.", "check_against_measurements": {"summary": "Against measurements on dense films and bulk glasses of oxides and oxynitrides, this method's mean error, and its root-mean-square error in a change, were: density 1% low and 5% (45 cases); Young's modulus 18% low and 21% (29 cases); index 1% high and 3% (34 cases); dielectric constant κ 3% low and 37% (76 cases); Tauc gap 13% low and 23% (31 cases, and 1 with no value). Over amorphous materials of all sorts, they were 1% high and 2% for 50 bond lengths, and 1% high and 13% for 53 coordination numbers. No formation energy or thermal conductivity was compared.", "properties": {"density": {"bar": "met", "least_change_taken_as_resolved": "12%"}, "Young's modulus": {"bar": "missed, with an error in a change of 21% (23% among films), against a bar of 11% and 64% for predicting no change", "least_change_taken_as_resolved": "26%"}, "refractive index": {"bar": "missed, with an error in a change of 4.1% among films, against a bar of 3.5% and 19% for predicting no change", "least_change_taken_as_resolved": "7%"}, "dielectric constant κ": {"bar": "missed, with an error in a change of 37% (45% among films), against a bar of 15% and 90% for predicting no change", "least_change_taken_as_resolved": "45%"}, "Tauc gap": {"bar": "missed, with an error in a change of 23%, against a bar of 9% and 39% for predicting no change", "least_change_taken_as_resolved": "26%"}, "mean bond length": {"bar": "missed, with an error in a change of 2.7% among films, against a bar of 2% and 22% for predicting no change", "least_change_taken_as_resolved": "4%"}, "mean coordination number": {"bar": "missed, with an error in a change of 13% (15% among films), against a bar of 10% and 69% for predicting no change", "least_change_taken_as_resolved": "17%"}}}, "atoms_in_the_cell": {"Al": 27, "B": 8, "N": 27, "O": 30, "Si": 9}, "density_g_per_cm3": 2.906, "youngs_modulus_gpa": 151.796, "mean_coordination": 3.955, "mean_bond_length_angstrom": 1.759, "formation_energy_ev_per_atom": -2.116, "static_dielectric_constant": 8.638, "refractive_index": 1.831, "tauc_gap_ev": 5.132, "bulk_modulus_gpa": 119.827, "shear_modulus_gpa": 58.887, "electronic_dielectric_constant": 3.275, "hse06_gap_between_levels_at_gamma_ev": 4.319, "failures": [], "structure_from_the_learned_potential": {"cubic_cell_side_angstrom": 10.36, "positions_angstrom": {"Al": [[6.236, 0.884, 9.04], [1.619, 4.322, 5.412], [0.296, 4.297, 8.45], [9.064, 5.649, 4.99], [1.559, 7.031, 4.707], [5.2, 5.337, 4.475], [7.664, 2.989, 4.348], [10.06, 0.01, 1.541], [1.657, 9.286, 3.065], [0.078, 2.181, 6.177], [1.808, 9.346, 5.835], [8.595, 8.609, 8.269], [1.376, 1.95, 10.243], [3.9, 1.543, 1.938], [5.02, 3.567, 8.905], [7.948, 3.575, 7.202], [6.574, 8.193, 5.12], [7.779, 5.53, 2.265], [1.385, 2.2, 3.17], [6.712, 5.953, 7.142], [2.634, 4.079, 0.324], [9.197, 3.391, 2.266], [4.359, 2.425, 4.731], [4.24, 7.482, 6.815], [9.037, 1.598, 9.225], [6.052, 7.816, 9.518], [7.234, 1.066, 1.642]], "B": [[0.186, 7.551, 2.076], [5.443, 3.538, 6.328], [3.094, 4.227, 3.188], [3.503, 1.114, 8.399], [1.238, 0.98, 7.74], [4.355, 9.549, 10.03], [4.008, 5.877, 9.005], [7.192, 3.357, 0.283]], "N": [[4.714, 0.652, 4.842], [3.219, 2.717, 3.305], [3.593, 4.653, 9.247], [0.697, 8.824, 1.358], [5.919, 3.535, 4.912], [9.182, 7.14, 2.002], [6.284, 1.05, 7.145], [9.877, 8.17, 7.049], [0.476, 8.771, 4.645], [8.514, 2.174, 5.984], [2.904, 4.852, 1.925], [8.628, 4.466, 3.701], [5.583, 6.555, 5.83], [5.626, 9.618, 9.576], [6.629, 7.599, 0.941], [3.127, 9.485, 0.063], [3.147, 5.013, 4.459], [4.612, 6.993, 8.606], [5.674, 8.687, 3.535], [6.157, 4.074, 7.498], [2.285, 7.618, 6.551], [8.1, 4.13, 1.046], [1.432, 7.121, 2.849], [7.964, 9.597, 5.635], [6.136, 5.94, 3.026], [7.442, 1.835, 10.228], [2.151, 1.26, 8.732]], "O": [[3.351, 10.297, 2.575], [8.316, 9.882, 1.702], [0.842, 2.828, 4.697], [8.304, 0.123, 8.194], [5.268, 8.921, 6.362], [9.048, 3.404, 8.56], [8.365, 7.305, 4.875], [8.794, 8.517, 9.965], [1.099, 3.665, 9.861], [2.876, 2.303, 0.728], [4.029, 7.377, 1.999], [7.222, 7.385, 8.178], [0.482, 5.708, 5.209], [5.983, 3.837, 10.291], [0.922, 3.632, 6.925], [5.571, 1.255, 1.947], [1.385, 0.635, 6.371], [4.167, 3.032, 6.438], [10.303, 1.402, 7.879], [8.277, 5.191, 6.533], [2.969, 8.996, 4.463], [0.471, 2.977, 1.947], [2.183, 6.868, 0.316], [0.606, 5.973, 8.276], [10.221, 1.058, 0.128], [4.582, 1.799, 9.002], [8.149, 1.971, 2.904], [3.745, 0.218, 7.389], [1.199, 8.492, 8.921], [0.798, 0.555, 2.867]], "Si": [[0.918, 7.43, 7.706], [4.363, 9.737, 3.776], [7.817, 0.625, 6.579], [2.676, 6.513, 1.843], [9.342, 8.565, 5.467], [8.211, 8.234, 1.072], [5.628, 7.397, 2.366], [1.821, 8.461, 0.042], [5.054, 0.189, 6.422]]}}, "structure_relaxed_by_dft": {"cubic_cell_side_angstrom": 10.324, "positions_angstrom": {"Al": [[6.219, 0.88, 9.008], [1.605, 4.293, 5.426], [0.272, 4.293, 8.437], [9.049, 5.63, 4.971], [1.642, 6.935, 4.668], [5.195, 5.324, 4.45], [7.648, 2.984, 4.323], [10.02, 0.009, 1.548], [1.643, 9.234, 3.053], [0.079, 2.156, 6.163], [1.791, 9.286, 5.804], [8.574, 8.584, 8.231], [1.351, 1.959, 10.237], [3.883, 1.546, 1.933], [4.996, 3.558, 8.889], [7.92, 3.558, 7.18], [6.561, 8.158, 5.098], [7.791, 5.534, 2.251], [1.381, 2.186, 3.167], [6.701, 5.93, 7.115], [2.618, 4.075, 0.314], [9.176, 3.38, 2.235], [4.347, 2.41, 4.717], [4.228, 7.463, 6.797], [8.999, 1.584, 9.198], [6.044, 7.789, 9.486], [7.202, 1.045, 1.629]], "B": [[0.189, 7.5, 2.064], [5.415, 3.53, 6.318], [3.071, 4.242, 3.179], [3.478, 1.117, 8.387], [1.225, 0.949, 7.731], [4.345, 9.528, 10.006], [3.974, 5.877, 8.982], [7.171, 3.374, 0.293]], "N": [[4.681, 0.641, 4.828], [3.208, 2.731, 3.308], [3.559, 4.642, 9.187], [0.687, 8.789, 1.35], [5.896, 3.524, 4.898], [9.146, 7.094, 1.993], [6.254, 1.061, 7.113], [9.846, 8.153, 7.004], [0.485, 8.725, 4.596], [8.48, 2.171, 5.954], [2.926, 4.846, 1.907], [8.62, 4.447, 3.679], [5.565, 6.527, 5.811], [5.619, 9.585, 9.56], [6.614, 7.567, 0.931], [3.114, 9.477, 0.068], [3.09, 5.055, 4.449], [4.589, 6.991, 8.591], [5.668, 8.654, 3.516], [6.132, 4.065, 7.483], [2.282, 7.571, 6.532], [8.096, 4.151, 1.018], [1.429, 7.071, 2.825], [7.944, 9.572, 5.588], [6.13, 5.905, 3.003], [7.409, 1.832, 10.197], [2.128, 1.265, 8.722]], "O": [[3.321, 10.272, 2.576], [8.283, 9.837, 1.7], [0.845, 2.807, 4.693], [8.249, 0.116, 8.164], [5.264, 8.89, 6.343], [9.004, 3.381, 8.542], [8.333, 7.274, 4.853], [8.778, 8.49, 9.922], [1.078, 3.668, 9.839], [2.874, 2.307, 0.724], [4.029, 7.362, 1.981], [7.208, 7.353, 8.144], [0.489, 5.683, 5.201], [5.943, 3.842, 10.283], [0.904, 3.614, 6.925], [5.546, 1.239, 1.963], [1.371, 0.61, 6.349], [4.127, 3.034, 6.416], [10.253, 1.376, 7.856], [8.252, 5.164, 6.501], [2.97, 8.917, 4.439], [0.489, 2.959, 1.926], [2.181, 6.854, 0.291], [0.571, 5.968, 8.269], [10.172, 1.052, 0.139], [4.567, 1.801, 8.979], [8.124, 1.965, 2.878], [3.724, 0.204, 7.384], [1.18, 8.486, 8.881], [0.793, 0.547, 2.866]], "Si": [[0.909, 7.409, 7.673], [4.348, 9.692, 3.756], [7.783, 0.624, 6.545], [2.679, 6.5, 1.818], [9.323, 8.538, 5.42], [8.192, 8.195, 1.06], [5.625, 7.367, 2.351], [1.812, 8.452, 0.034], [5.022, 0.187, 6.406]]}}, "run_times": ["melt and quench on the learned potential PET-MAD-S 1.6, 6 runs (99 to 101 atoms): 6,275 to 7,708 s each on 4 vCPUs (AMD EPYC).", "r²SCAN+rVV10 relaxation in VASP, 6 runs (99 to 101 atoms): 158 to 467 s each on 16 vCPUs (AMD EPYC, Intel Xeon).", "r²SCAN response to a field in VASP, 4 runs (99 to 101 atoms): 450 to 687 s each on 16 vCPUs (AMD EPYC, Intel Xeon).", "r²SCAN+rVV10 force constants in VASP, 4 runs (99 to 101 atoms): 313 to 655 s each on 16 vCPUs (AMD EPYC).", "r²SCAN+rVV10 elastic constants in VASP, 6 runs (99 to 101 atoms): 423 to 711 s each on 16 vCPUs (AMD EPYC, Intel Xeon).", "HSE06 levels in VASP, 4 runs (99 to 101 atoms): 61 to 104 s each on 16 vCPUs (AMD EPYC, Intel Xeon).", "r²SCAN optical spectrum in VASP, 4 runs (99 to 101 atoms): 278 to 515 s each on 16 vCPUs (AMD EPYC, Intel Xeon)."]}